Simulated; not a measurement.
{"formula": "RbLiSb2Se4", "space_group": "Cmcm", "property": "orbital make-up of the electronic states", "method": {"name": "r²SCAN+rVV10, with Löwdin's projections of the states", "program": "our DFT code", "known_error": "In our tests on 61 crystals, our DFT code and VASP agreed within 0.05 eV on a centre and 1 point on a share nine times in ten, but another choice of orbitals often changes a share by 10 to 60% of itself, and typically moves a centre by 0.1 eV, or by 0.3 for an early metal's d and 0.7 for a metal's p."}, "notes": ["Our DFT code projects the states on free atoms' orbitals, made orthogonal by Löwdin's method, and our own script averages over energy, so counts and shares are approximate.", "A shell's centre is the mean energy of the middle 80% of its filled states, over all its element's atoms, and its marks are the means around their 10% and 90% points. Its count includes its share of the bonds, so a formally empty shell has one too.", "Energies are from the valence-band top, and states are counted down to −17 eV. A shell may have gaps between its marks, so its centre is a mean and needn't be a level. Weight in a distant band can pull a mark far out, and the centre too.", "The shares of the highest filled and the lowest empty state are means over any states that are degenerate with them. Those within 0.3 eV can differ, since a flatter band nearby can outweigh that state.", "The rest of the states lies in shells that aren't named, such as most elements' outer s, or in no orbital, as between the atoms. Most metals' empty p shells aren't projected on, so their neighbours' counts and shares take in part of that weight.", "These states are calculated without spin–orbit coupling, which would split Rb 4p, Sb 5p and Se 4p, and could mix or swap the make-up of the band edges.", "The remaining notes are on the crystal's structure and ground state.", "The ground state's two gaps alone don't show whether spin–orbit coupling has inverted the bands.", "With spin–orbit coupling a gap in r²SCAN+rVV10 is usually too narrow, unless the bands are inverted, so it needn't be nearer the real one than the gap without."], "caution": "The crystal's structure or ground state is in some doubt; see the notes after the results.", "values": {"filled_shells": {"Rb 4p": {"electrons_per_atom": 6.0, "centre_eV": -11.0, "lower_mark_eV": -11.1, "upper_mark_eV": -10.9}, "Sb 5s": {"electrons_per_atom": 1.9, "centre_eV": -8.58, "lower_mark_eV": -12.5, "upper_mark_eV": -1.3}, "Sb 5p": {"electrons_per_atom": 2.4, "centre_eV": null, "lower_mark_eV": null, "upper_mark_eV": -2.3}, "Se 4p": {"electrons_per_atom": 4.7, "centre_eV": -2.53, "lower_mark_eV": -5.4, "upper_mark_eV": -1.0}}, "shares_within_0.3_eV_of_the_valence_band_top_percent": {"Se 4p": 72, "Sb 5s": 21, "Sb 5p": 4, "the rest": 3}, "shares_within_0.3_eV_of_the_conduction_band_bottom_percent": {"Sb 5p": 62, "Se 4p": 21, "Sb 5s": 3, "the rest": 14}, "shares_of_the_highest_filled_state_percent": {"Se 4p": 74, "Sb 5s": 22, "Sb 5p": 2, "the rest": 3}, "shares_of_the_lowest_empty_state_percent": {"Sb 5p": 67, "Se 4p": 16, "Sb 5s": 3, "the rest": 15}}, "structure": {"cell": {"a": 4.169, "b": 14.048, "c": 14.706}, "sites": [["Rb", "4c", 0, 0.1073, 0.25], ["Li", "4c", 0, 0.8348, 0.25], ["Sb", "8f", 0, 0.3664, 0.0628], ["Se", "4a", 0, 0, 0], ["Se", "4c", 0, 0.4236, 0.25], ["Se", "8f", 0, 0.264, 0.6065]], "relaxed_in": "r²SCAN+rVV10", "starting_structure": "a calculated one from the Alexandria database"}, "ground_state": {"method": "r²SCAN+rVV10", "program": "our DFT code", "energy_above_hull_meV_per_atom": 38, "magnetic_order": "none"}, "notes_on_the_results": {"notes": ["Part of Sb 5p lies far down, among the s bands, which pull its lower mark down to −10.9 eV, and can pull its centre too, which comes out at −4.40 eV, so neither is given as a value.", "The highest energy at which Rb 4p holds most of the states is −10.90 eV, and the next band begins 0.85 eV above that.", "The remaining notes are on the crystal's structure and ground state.", "In r²SCAN+rVV10, a gap as narrow as this crystal's is often half the real one, or less."]}, "run_times": {"this_property": ["Our DFT code, r²SCAN+rVV10 single point with density of states (16 atoms, 192 k-points, 784-point k-mesh for the density of states): 1.8 min on 16 vCPUs (Intel Xeon)."]}}